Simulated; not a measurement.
{"formula": "Na3Y3PaSe8", "space_group": "R-3m", "property": "magnetic ordering temperature, exchange couplings and magnons", "method": {"name": "r²SCAN+rVV10 fit to collinear orders' energies, with a classical Monte Carlo", "program": "The DFT code and UppASD 6.0.2", "known_error": "Our tests had too few crystals with such spins to give its error."}, "notes": ["These values belong to the calculated collinear order, which may well not be the real one, and another order would have others.", "The couplings are from the energies of collinear orders, with the relaxed crystal held. 6 runs were made, in cells of up to 30 atoms. The k-meshes have 24 to 36 points.", "The Curie–Weiss temperature is much rougher than an ordering temperature, and can have the wrong sign where couplings compete.", "With the same couplings, quantum spins S would have mean-field and Curie–Weiss temperatures (S + 1)/S times as large as these classical ones.", "The remaining notes are on the crystal's structure and ground state.", "Few compounds of Pa have been made, so a missing competing phase is likelier than usual.", "A partly filled 5f shell has several states in r²SCAN, and a calculation can end in one that is up to 0.1 eV per atom above the lowest, with another gap and another ranking of the magnetic orders.", "r²SCAN puts the filled 5f levels of protactinium too high and the empty ones too low, so the real gap may be much wider than r²SCAN's.", "With spin–orbit coupling a gap in r²SCAN+rVV10 is usually too narrow, so it needn't be nearer the real one than the gap without.", "r²SCAN+rVV10 can choose the wrong magnetic order, or give one to a crystal that really has none."], "caution": "Some of these results are doubtful; see the notes after them.", "values": {"neel_temperature_K": null}, "structure": {"cell": {"a": 8.258, "c": 20.563}, "sites": [["Na", "9d", 0.5, 0, 0.5], ["Y", "9e", 0.5, 0, 0], ["Pa", "3a", 0, 0, 0], ["Se", "6c", 0, 0, 0.2556], ["Se", "18h", 0.1669, 0.8331, 0.0773]], "relaxed_in": "r²SCAN+rVV10", "starting_structure": "a calculated one from the Alexandria database"}, "ground_state": {"method": "r²SCAN+rVV10", "program": "dft", "energy_above_hull_meV_per_atom": 23, "magnetic_order": "antiferromagnetic", "kind_of_order_is_decided_in_this_method": false}, "notes_on_the_results": {"notes": ["Because of the f moments of Pa, none of the figures below is given as a value.", "They are fitted to E = −Σ J e·e over pairs of unit vectors, so a positive J favours parallel spins. There are 2 couplings, out to 8.3 Å, which take in those of longer bonds. The fit misses the energies by 0.01 meV per spin, where those energies span 0.60 meV per spin. The spins are Pa 1.0 μB, by the orders' net moments. Spin–orbit coupling is left out, and the functional describes the f moments of Pa badly, so what follows may be far from the truth.", "The chief couplings in meV, each with the first atom's number of such neighbours and how their spins lie: Pa–Pa −0.13 (6 at 8.26 Å, 67% opposed), −0.02 (6 at 8.35 Å, 67% opposed).", "All of one atom's couplings add up to: Pa +0.30 meV. In such a sum each counts as positive where it favours this order. In the model, parallel spins lie 0.60 meV per spin above this order, with the structure held.", "Cooled in UppASD, the model ends in a spiral or canted state, 0.05 meV per spin below this order. That gain is 23.3% of the cooled state's energy. In that state the Pa–Pa pairs at 8.26 Å that are parallel in this order have a mean cosine of −0.50, and the Pa–Pa pairs at 8.26 Å that are opposed in this order have a mean cosine of −0.50.", "In a classical Monte Carlo (UppASD) the cooled state orders at 0.50 K, against 1.5 K in mean field. That state isn't the collinear order that was calculated. Many other orders have almost the same energy, and the order in which the simulated sample began may only be frozen in, so the Monte Carlo's figure is an upper bound. The Curie–Weiss temperature is −3.5 K for these classical spins.", "The remaining notes are on the crystal's structure and ground state.", "The ground state's moments on protactinium are the spins alone, without the orbital moments that spin–orbit coupling brings. The real moments on protactinium, and their order, may be quite different, or they may vanish.", "The magnetic order is undecided, since the lowest states are too close to rank with confidence. The spins lie 8.3 Å or more apart and hardly couple, so they would be paramagnetic at all but the lowest temperatures.", "The gap depends on the order: in r²SCAN+rVV10 and on the same k-points, another state, with a net moment of 1.0 μB per formula unit, has a gap that is 0.05 eV narrower.", "The ground state's band edges weren't searched for again with spin–orbit coupling, so its gap with that may be too wide."]}, "run_times": {"this_property": ["r²SCAN+rVV10 single point, 6 runs (30 atoms, spin-polarised): from 8 s (36 k-points) to 17 s (24 k-points) on 16 vCPUs (AMD EPYC), summing to 76 s.", "UppASD, classical Heisenberg Monte Carlo temperature scan with the model's ground state (2 spins and 12 couplings per cell, supercells of some thousands of spins): 2.7 min on 16 vCPUs (AMD EPYC).", "Together these used 63 vCPU-minutes."]}}